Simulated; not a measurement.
{"material": "Zn on 6H-SiC(000-1)", "family": "contacts to silicon carbide", "design": {"semiconductor": "6H-SiC", "face": "(000-1)", "contact": "Zn"}, "name": "Zn on 6H-SiC(000-1)", "semiconductor": "6H-SiC", "semiconductor_face": "(000-1)", "contact": "Zn", "contact_structure": "hcp", "contact_space_group": "P6_3/mmc", "spin": "none, so any magnetic order is left out", "terminating_element": null, "segregated_element": null, "method": "Periodic cells of alternating semiconductor and contact, each with two interfaces and its own orientation of the contact, which takes the strain. The learned potential PET-MAD chose each cell's endings and arrangement. Our DFT code then relaxed all but the semiconductor's middle in r²SCAN (PAW, 480 eV). A barrier joins r²SCAN's Fermi level to the bulk's HSE06 band edges through the electrostatic potential in that middle, with spin–orbit coupling in the valence edge. It is the named face's, and the interface energy is the mean of that face's and the opposite one's. The interface energy is against the bulk semiconductor and the strained contact, whose strain energy is the learned potential's, at the chemical potentials given, which are in the middle of any range that is left free, and against the pure element for any added atoms. That with no reservoir has each cell at the potentials that favour it least, of those that the two crystals allow. A relaxation has settled once its forces are under 0.12 eV/Å and the next step promises under 0.03 eV, or once they are under 0.35 eV/Å and two steps have gained under 0.03 eV.", "check_against_measurements": {"summary": "This method failed its comparison with measurements on such contacts. Against 8 published barriers of cleanly laid or reacted contacts on bare 6H-SiC, it was 0.39 eV off (root mean square), and 0.18 eV too high on average. Seven more, on oxygen-covered 3C-SiC, were 0.71 eV too low. Over all 15, the difference between two contacts was 0.51 eV off, which is worse than the 0.41 eV of predicting none, and had the right sign in only 12 of 23 pairs that differ by 0.2 eV or more. Most compounds, and interface energies, are unchecked. The calculated gaps are 0.11 to 0.14 eV under the measured ones in Hara's thesis (Kyoto University). So these values are this method's, and aren't known to be a real contact's.", "properties": {}}, "notes": ["on this polar face the barrier is rough, as the potential's slope in the semiconductor's middle is followed in a straight line to the face", "every interface is clean and at 0 K; the search lets the outer 3 to 4 Å of each crystal mix, which for a reactive metal can take up most or all of the contact, as that may be only 11 Å thick", "the search is short and can miss the lowest arrangement, and the barriers have no image lowering or band bending", "the k-mesh is shifted to leave out the zone's centre, so states at a band's very edge aren't sampled; a negative barrier means that the Fermi level lies in the band, and its size is rough", "VASP supplied the band edges' small steps from the k-mesh to the true extrema, and the spin–orbit shift", "the search could add or remove outer atoms, so the element that meets the contact needn't be the one that usually ends this face"], "caution": "Some of these results are doubtful; see the notes after them.", "electron_barrier_eV": 2.52, "hole_barrier_eV": 0.39, "hse06_band_gap_eV": 2.91, "interface_energy_J_per_m2": 1.62, "interface_energy_with_no_reservoir_J_per_m2": 1.62, "values_are": "means over the cells", "cells_without_a_result": 0, "barrier_standard_error_eV": 0.16, "barrier_standard_error_is": "from the 0.27 eV by which such a contact's cells usually scatter", "chemical_potentials_against_the_elements_eV": {"Si": -0.36, "C": -0.36, "Zn": 0.0}, "cells": [{"contact_face": "(0001)", "contact_strains_percent": [3.2, 3.2], "area_angstrom2": 57.4, "formula": "C63Si63Zn48", "electron_barrier_eV": 2.69, "hole_barrier_eV": 0.22, "interface_energy_J_per_m2": 1.54, "rough_electron_barrier_at_the_opposite_face_eV": 1.44, "k_mesh": [4, 4, 1], "largest_force_eV_per_angstrom": 0.078, "relaxation_settled": true, "thickest_mixed_layer_angstrom": 0.0, "contact_atoms": 48, "contact_atoms_over_3.6_angstrom_from_the_semiconductors": 34, "structure_from_the_learned_potential": {"lattice_angstrom": [[6.153, 5.329, 0.0], [-7.692, 2.664, 0.0], [2.814, 1.23, 35.629]], "species": ["Zn", "Zn", "Zn", "Zn", "Zn", "Zn", "Zn", "Zn", "Zn", "Zn", "Zn", "Zn", "Zn", "Zn", "Zn", "Zn", "Si", "Si", "Si", "Si", "Si", "Si", "Si", "C", "C", "C", "C", "C", "C", "C", "Si", "Si", "Si", "Si", "Si", "Si", "Si", "C", "C", "C", "C", "C", "C", "C", "Si", "Si", "Si", "Si", "Si", "Si", "Si", "C", "C", "C", "C", "C", "C", "C", "Si", "Si", "Si", "Si", "Si", "Si", "Si", "C", "C", "C", "C", "C", "C", "C", "Si", "Si", "Si", "Si", "Si", "Si", "Si", "C", "C", "C", "C", "C", "C", "C", "Si", "Si", "Si", "Si", "Si", "Si", "Si", "C", "C", "C", "C", "C", "C", "C", "Si", "Si", "Si", "Si", "Si", "Si", "Si", "C", "C", "C", "C", "C", "C", "C", "Si", "Si", "Si", "Si", "Si", "Si", "Si", "C", "C", "C", "C", "C", "C", "C", "Si", "Si", "Si", "Si", "Si", "Si", "Si", "C", "C", "C", "C", "C", "C", "C", "Zn", "Zn", "Zn", "Zn", "Zn", "Zn", "Zn", "Zn", "Zn", "Zn", "Zn", "Zn", "Zn", "Zn", "Zn", "Zn", "Zn", "Zn", "Zn", "Zn", "Zn", "Zn", "Zn", "Zn", "Zn", "Zn", "Zn", "Zn", "Zn", "Zn", "Zn", "Zn"], "cartesian_positions_angstrom": [[4.23, 4.84, -15.032], [0.319, 0.892, -14.914], [2.293, 2.977, -14.881], [1.789, 5.699, -14.882], [-2.035, 2.11, -14.828], [-2.94, 4.801, -14.849], [-0.87, 6.313, -14.858], [-4.781, 2.917, -14.84], [-0.108, 3.812, -14.839], [-1.55, 4.278, -12.793], [-3.424, 1.676, -12.784], [-0.018, 7.45, -12.784], [1.555, 4.347, -12.776], [-0.101, 2.039, -12.781], [-4.554, 4.446, -12.778], [-2.749, 6.733, -12.788], [-3.092, 1.772, -10.401], [4.628, 4.428, -10.403], [0.0, 1.791, -10.392], [-4.615, 4.446, -10.386], [-0.005, 7.119, -10.388], [-1.532, 4.435, -10.384], [1.538, 4.445, -10.382], [-1.541, 0.885, -9.787], [-3.077, 3.55, -9.759], [3.082, 3.559, -9.759], [1.527, 6.221, -9.752], [-6.157, 3.565, -9.752], [-1.53, 6.213, -9.754], [0.003, 3.558, -9.742], [-1.539, 0.888, -7.884], [-3.076, 3.552, -7.871], [3.079, 3.556, -7.871], [1.534, 6.22, -7.868], [-6.154, 3.558, -7.868], [-1.535, 6.216, -7.868], [0.002, 3.556, -7.862], [3.077, 5.333, -7.252], [-1.538, 2.662, -7.252], [6.151, 5.331, -7.252], [-3.075, 5.329, -7.249], [-4.616, 2.668, -7.248], [1.541, 2.668, -7.245], [0.0, 5.331, -7.241], [-4.614, 2.666, -5.352], [-3.075, 5.329, -5.352], [-1.538, 2.663, -5.353], [0.001, 5.33, -5.349], [-0.0, 0.002, -5.354], [1.541, 2.666, -5.351], [3.078, 5.331, -5.354], [-6.153, 3.554, -4.72], [3.079, 3.554, -4.72], [-3.076, 3.553, -4.721], [-1.538, 6.218, -4.72], [-1.538, 0.888, -4.72], [0.0, 3.552, -4.72], [1.54, 6.218, -4.72], [-6.153, 3.553, -2.831], [3.077, 3.553, -2.831], [-3.077, 3.553, -2.831], [-1.538, 6.217, -2.831], [-1.538, 0.888, -2.831], [0.0, 3.553, -2.831], [1.538, 6.217, -2.831], [0.0, 1.776, -2.204], [1.538, 4.441, -2.204], [-4.615, 4.441, -2.204], [4.615, 4.441, -2.204], [-3.077, 1.776, -2.204], [-1.538, 4.441, -2.204], [0.0, 7.105, -2.204], [0.0, 1.776, -0.317], [1.538, 4.441, -0.317], [-4.615, 4.441, -0.317], [4.615, 4.441, -0.317], [-3.077, 1.776, -0.317], [-1.538, 4.441, -0.317], [0.0, 7.105, -0.317], [-4.615, 2.664, 0.307], [-3.077, 5.329, 0.307], [-1.538, 2.664, 0.307], [0.0, 5.329, 0.307], [0.0, 0.0, 0.307], [1.538, 2.664, 0.307], [3.077, 5.329, 0.307], [-4.615, 2.664, 2.2], [-3.077, 5.329, 2.2], [-1.538, 2.664, 2.2], [0.0, 5.329, 2.2], [0.0, 0.0, 2.2], [1.538, 2.664, 2.2], [3.077, 5.329, 2.2], [0.0, 1.776, 2.831], [1.538, 4.441, 2.831], [-4.615, 4.441, 2.831], [4.615, 4.441, 2.831], [-3.077, 1.776, 2.831], [-1.538, 4.441, 2.831], [0.0, 7.105, 2.831], [-0.0, 1.774, 4.728], [1.539, 4.439, 4.728], [-4.616, 4.439, 4.727], [4.615, 4.439, 4.727], [-3.077, 1.775, 4.728], [-1.538, 4.438, 4.727], [-0.0, 7.102, 4.728], [-6.154, 3.55, 5.346], [3.078, 3.55, 5.347], [-3.078, 3.552, 5.347], [-1.54, 6.214, 5.347], [-1.539, 0.886, 5.346], [0.001, 3.55, 5.347], [1.538, 6.215, 5.348], [-3.077, 3.552, 7.251], [-6.152, 3.547, 7.25], [-1.541, 0.885, 7.25], [3.079, 3.547, 7.252], [0.001, 3.551, 7.251], [-1.541, 6.211, 7.252], [1.537, 6.213, 7.254], [6.15, 5.322, 7.852], [1.541, 2.66, 7.854], [-1.54, 2.664, 7.854], [-4.612, 2.662, 7.86], [3.076, 5.321, 7.859], [-0.004, 5.327, 7.862], [-3.077, 5.324, 7.872], [-1.544, 7.982, 9.768], [1.546, 2.658, 9.771], [-1.54, 2.667, 9.771], [3.076, 5.319, 9.78], [-4.61, 2.661, 9.782], [-0.004, 5.326, 9.784], [-3.077, 5.324, 9.806], [-1.54, 0.89, 10.331], [-6.16, 3.543, 10.332], [0.007, 3.544, 10.337], [1.538, 6.211, 10.335], [-1.536, 6.212, 10.384], [3.075, 3.55, 10.384], [-3.078, 3.545, 10.385], [-6.258, 3.41, 12.288], [-1.602, 1.034, 12.287], [0.168, 3.518, 12.297], [1.546, 6.205, 12.295], [3.045, 3.435, 12.391], [-1.634, 6.302, 12.389], [-2.96, 3.577, 12.392], [1.797, 2.186, 14.249], [5.65, 5.364, 14.242], [-1.266, 3.12, 14.261], [-3.078, 1.145, 14.279], [1.015, 4.746, 14.286], [-5.598, 2.068, 14.273], [-3.081, 5.329, 14.291], [-2.065, 4.194, 16.43], [-4.578, 5.086, 16.414], [-4.056, 2.441, 16.37], [0.473, 3.265, 16.343], [-6.624, 3.268, 16.322], [-0.012, 5.922, 16.4], [-1.532, 1.46, 16.33], [-2.561, 6.787, 16.405], [2.57, 5.019, 16.409], [-1.535, 5.66, 18.584], [3.587, 3.84, 18.599], [-3.554, 3.819, 18.572], [1.054, 4.796, 18.634], [1.548, 2.11, 18.498], [-5.643, 2.099, 18.556], [-0.964, 3.004, 18.6], [-0.544, 0.341, 18.507], [-3.074, 1.203, 18.57]]}, "structure_relaxed_in_r2scan": {"lattice_angstrom": [[6.153, 5.329, 0.0], [-7.692, 2.664, 0.0], [2.843, 1.265, 35.68]], "species": ["Zn", "Zn", "Zn", "Zn", "Zn", "Zn", "Zn", "Zn", "Zn", "Zn", "Zn", "Zn", "Zn", "Zn", "Zn", "Zn", "Si", "Si", "Si", "Si", "Si", "Si", "Si", "C", "C", "C", "C", "C", "C", "C", "Si", "Si", "Si", "Si", "Si", "Si", "Si", "C", "C", "C", "C", "C", "C", "C", "Si", "Si", "Si", "Si", "Si", "Si", "Si", "C", "C", "C", "C", "C", "C", "C", "Si", "Si", "Si", "Si", "Si", "Si", "Si", "C", "C", "C", "C", "C", "C", "C", "Si", "Si", "Si", "Si", "Si", "Si", "Si", "C", "C", "C", "C", "C", "C", "C", "Si", "Si", "Si", "Si", "Si", "Si", "Si", "C", "C", "C", "C", "C", "C", "C", "Si", "Si", "Si", "Si", "Si", "Si", "Si", "C", "C", "C", "C", "C", "C", "C", "Si", "Si", "Si", "Si", "Si", "Si", "Si", "C", "C", "C", "C", "C", "C", "C", "Si", "Si", "Si", "Si", "Si", "Si", "Si", "C", "C", "C", "C", "C", "C", "C", "Zn", "Zn", "Zn", "Zn", "Zn", "Zn", "Zn", "Zn", "Zn", "Zn", "Zn", "Zn", "Zn", "Zn", "Zn", "Zn", "Zn", "Zn", "Zn", "Zn", "Zn", "Zn", "Zn", "Zn", "Zn", "Zn", "Zn", "Zn", "Zn", "Zn", "Zn", "Zn"], "cartesian_positions_angstrom": [[4.226, 4.806, -14.999], [0.284, 0.931, -14.934], [2.278, 2.951, -14.895], [1.779, 5.692, -14.892], [-2.119, 2.083, -14.83], [-2.93, 4.741, -14.877], [-0.898, 6.324, -14.855], [-4.841, 2.919, -14.865], [-0.159, 3.793, -14.874], [-1.587, 4.211, -12.792], [-3.58, 1.725, -12.772], [-0.089, 7.551, -12.784], [1.604, 4.328, -12.782], [-0.052, 2.098, -12.776], [-4.517, 4.446, -12.788], [-2.634, 6.609, -12.742], [-3.088, 1.779, -10.412], [4.629, 4.428, -10.409], [0.011, 1.795, -10.39], [-4.608, 4.45, -10.386], [-0.004, 7.122, -10.391], [-1.524, 4.439, -10.378], [1.543, 4.447, -10.382], [-1.536, 0.887, -9.804], [-3.07, 3.553, -9.764], [3.086, 3.559, -9.761], [1.532, 6.223, -9.762], [-6.148, 3.566, -9.756], [-1.525, 6.215, -9.753], [0.01, 3.56, -9.742], [-1.535, 0.889, -7.885], [-3.07, 3.553, -7.867], [3.083, 3.556, -7.866], [1.538, 6.221, -7.866], [-6.149, 3.56, -7.863], [-1.53, 6.217, -7.862], [0.007, 3.557, -7.856], [3.081, 5.334, -7.256], [-1.533, 2.662, -7.254], [6.155, 5.333, -7.256], [-3.071, 5.33, -7.25], [-4.612, 2.667, -7.25], [1.545, 2.669, -7.244], [0.005, 5.331, -7.24], [-4.613, 2.666, -5.349], [-3.074, 5.33, -5.349], [-1.537, 2.663, -5.35], [0.002, 5.331, -5.345], [0.0, 0.002, -5.351], [1.542, 2.666, -5.346], [3.08, 5.332, -5.352], [-6.152, 3.554, -4.725], [3.079, 3.555, -4.725], [-3.075, 3.554, -4.726], [-1.537, 6.219, -4.725], [-1.536, 0.889, -4.726], [0.001, 3.553, -4.725], [1.541, 6.219, -4.725], [-6.153, 3.553, -2.831], [3.077, 3.553, -2.831], [-3.077, 3.553, -2.831], [-1.538, 6.217, -2.831], [-1.538, 0.888, -2.831], [0.0, 3.553, -2.831], [1.538, 6.217, -2.831], [0.0, 1.776, -2.204], [1.538, 4.441, -2.204], [-4.615, 4.441, -2.204], [4.615, 4.441, -2.204], [-3.077, 1.776, -2.204], [-1.538, 4.441, -2.204], [0.0, 7.105, -2.204], [0.0, 1.776, -0.317], [1.538, 4.441, -0.317], [-4.615, 4.441, -0.317], [4.615, 4.441, -0.317], [-3.077, 1.776, -0.317], [-1.538, 4.441, -0.317], [0.0, 7.105, -0.317], [-4.615, 2.664, 0.307], [-3.077, 5.329, 0.307], [-1.538, 2.664, 0.307], [0.0, 5.329, 0.307], [0.0, 0.0, 0.307], [1.538, 2.664, 0.307], [3.077, 5.329, 0.307], [-4.615, 2.664, 2.2], [-3.077, 5.329, 2.2], [-1.538, 2.664, 2.2], [0.0, 5.329, 2.2], [0.0, 0.0, 2.2], [1.538, 2.664, 2.2], [3.077, 5.329, 2.2], [0.0, 1.776, 2.831], [1.538, 4.441, 2.831], [-4.615, 4.441, 2.831], [4.615, 4.441, 2.831], [-3.077, 1.776, 2.831], [-1.538, 4.441, 2.831], [0.0, 7.105, 2.831], [-0.0, 1.774, 4.723], [1.538, 4.439, 4.723], [-4.616, 4.438, 4.722], [4.614, 4.439, 4.722], [-3.078, 1.774, 4.724], [-1.539, 4.438, 4.722], [-0.0, 7.102, 4.724], [-6.153, 3.55, 5.346], [3.078, 3.55, 5.345], [-3.077, 3.552, 5.346], [-1.539, 6.215, 5.345], [-1.539, 0.887, 5.346], [0.0, 3.551, 5.345], [1.538, 6.215, 5.35], [-3.079, 3.55, 7.239], [-6.152, 3.546, 7.239], [-1.542, 0.882, 7.24], [3.078, 3.547, 7.239], [-0.001, 3.55, 7.239], [-1.54, 6.209, 7.238], [1.538, 6.212, 7.246], [6.152, 5.322, 7.85], [1.54, 2.661, 7.851], [-1.54, 2.663, 7.852], [-4.611, 2.662, 7.862], [3.076, 5.32, 7.863], [-0.003, 5.327, 7.862], [-3.077, 5.325, 7.865], [-1.543, 7.983, 9.752], [1.539, 2.655, 9.754], [-1.542, 2.663, 9.755], [3.071, 5.318, 9.776], [-4.613, 2.658, 9.774], [-0.006, 5.326, 9.773], [-3.079, 5.322, 9.777], [-1.54, 0.887, 10.327], [-6.16, 3.543, 10.329], [0.0, 3.54, 10.331], [1.534, 6.21, 10.341], [-1.543, 6.21, 10.367], [3.072, 3.544, 10.369], [-3.079, 3.545, 10.369], [-6.301, 3.402, 12.279], [-1.597, 1.045, 12.275], [0.182, 3.552, 12.282], [1.526, 6.218, 12.293], [3.008, 3.299, 12.339], [-1.678, 6.361, 12.347], [-2.865, 3.608, 12.346], [1.689, 2.202, 14.266], [5.698, 5.425, 14.254], [-1.252, 3.064, 14.273], [-3.086, 1.162, 14.299], [1.031, 4.754, 14.288], [-5.587, 2.08, 14.29], [-3.076, 5.332, 14.274], [-2.056, 4.194, 16.421], [-4.579, 5.082, 16.423], [-4.048, 2.459, 16.374], [0.467, 3.281, 16.38], [-6.623, 3.263, 16.375], [-0.002, 5.938, 16.425], [-1.54, 1.459, 16.35], [-2.575, 6.803, 16.396], [2.575, 5.011, 16.422], [-1.541, 5.66, 18.591], [3.603, 3.866, 18.608], [-3.549, 3.837, 18.587], [1.051, 4.782, 18.62], [1.573, 2.106, 18.525], [-5.649, 2.096, 18.58], [-0.96, 2.997, 18.608], [-0.528, 0.345, 18.539], [-3.071, 1.229, 18.608]]}}, {"contact_face": "(0001)", "contact_strains_percent": [1.4, 1.4], "area_angstrom2": 24.6, "formula": "C27Si27Zn22", "electron_barrier_eV": 2.33, "hole_barrier_eV": 0.58, "interface_energy_J_per_m2": 1.63, "rough_electron_barrier_at_the_opposite_face_eV": 1.28, "k_mesh": [6, 6, 1], "largest_force_eV_per_angstrom": 0.057, "relaxation_settled": true, "thickest_mixed_layer_angstrom": 0.0, "contact_atoms": 22, "contact_atoms_over_3.6_angstrom_from_the_semiconductors": 16, "structure_from_the_learned_potential": {"lattice_angstrom": [[4.615, 2.664, 0.0], [-4.615, 2.664, 0.0], [1.789, 1.384, 36.237]], "species": ["Zn", "Zn", "Zn", "Zn", "Zn", "Zn", "Zn", "Si", "Si", "Si", "C", "C", "C", "Si", "Si", "Si", "C", "C", "C", "Si", "Si", "Si", "C", "C", "C", "Si", "Si", "Si", "C", "C", "C", "Si", "Si", "Si", "C", "C", "C", "Si", "Si", "Si", "C", "C", "C", "Si", "Si", "Si", "C", "C", "C", "Si", "Si", "Si", "C", "C", "C", "Si", "Si", "Si", "C", "C", "C", "Zn", "Zn", "Zn", "Zn", "Zn", "Zn", "Zn", "Zn", "Zn", "Zn", "Zn", "Zn", "Zn", "Zn", "Zn"], "cartesian_positions_angstrom": [[-0.265, 2.189, -15.171], [2.099, 3.417, -14.943], [-2.558, 3.424, -14.862], [-0.188, 4.803, -14.892], [0.151, 1.566, -12.816], [-3.155, 1.84, -12.775], [2.968, 1.966, -12.779], [3.072, 1.782, -10.392], [0.004, 1.771, -10.396], [-3.075, 1.781, -10.387], [-0.002, 3.551, -9.773], [-1.536, 0.894, -9.758], [1.54, 0.891, -9.753], [-0.0, 3.554, -7.876], [-1.537, 0.891, -7.87], [-3.076, 3.555, -7.868], [0.0, 5.329, -7.251], [1.538, 2.668, -7.251], [-1.537, 2.667, -7.249], [-1.537, 2.666, -5.352], [0.001, 0.001, -5.353], [1.539, 2.667, -5.353], [1.539, 0.89, -4.722], [-1.538, 0.889, -4.721], [0.001, 3.554, -4.72], [1.538, 0.888, -2.831], [-1.538, 0.888, -2.831], [0.0, 3.553, -2.831], [0.0, 1.776, -2.204], [1.538, 4.441, -2.204], [-1.538, 4.441, -2.204], [0.0, 1.776, -0.317], [1.538, 4.441, -0.317], [-1.538, 4.441, -0.317], [-1.538, 2.664, 0.307], [0.0, 0.0, 0.307], [1.538, 2.664, 0.307], [-1.538, 2.664, 2.2], [0.0, 0.0, 2.2], [1.538, 2.664, 2.2], [0.0, 1.776, 2.831], [1.538, 4.441, 2.831], [-1.538, 4.441, 2.831], [0.001, 1.774, 4.726], [1.539, 4.439, 4.726], [-1.538, 4.439, 4.726], [1.539, 0.886, 5.348], [-1.538, 0.886, 5.348], [0.0, 3.551, 5.346], [1.539, 0.884, 7.249], [-0.0, 3.548, 7.247], [-1.539, 0.884, 7.25], [-4.615, 2.659, 7.861], [1.536, 2.66, 7.862], [-1.537, 2.661, 7.862], [-0.0, -0.005, 9.775], [1.538, 2.658, 9.776], [-1.539, 2.659, 9.776], [-1.539, 0.883, 10.348], [-3.077, 3.547, 10.352], [-0.001, 3.548, 10.363], [3.073, 3.543, 12.315], [0.005, 3.547, 12.338], [-3.078, 3.542, 12.325], [2.306, 2.218, 14.394], [-2.31, 2.194, 14.392], [-0.018, 0.872, 14.409], [-0.012, 3.538, 14.735], [1.572, 3.521, 16.758], [-0.766, 4.887, 16.798], [-0.769, 2.176, 16.783], [-3.073, 3.528, 16.677], [-2.303, 2.211, 18.958], [0.009, 0.857, 19.073], [-0.009, 3.527, 18.988], [2.319, 2.167, 18.992]]}, "structure_relaxed_in_r2scan": {"lattice_angstrom": [[4.615, 2.664, 0.0], [-4.615, 2.664, 0.0], [1.784, 1.391, 36.327]], "species": ["Zn", "Zn", "Zn", "Zn", "Zn", "Zn", "Zn", "Si", "Si", "Si", "C", "C", "C", "Si", "Si", "Si", "C", "C", "C", "Si", "Si", "Si", "C", "C", "C", "Si", "Si", "Si", "C", "C", "C", "Si", "Si", "Si", "C", "C", "C", "Si", "Si", "Si", "C", "C", "C", "Si", "Si", "Si", "C", "C", "C", "Si", "Si", "Si", "C", "C", "C", "Si", "Si", "Si", "C", "C", "C", "Zn", "Zn", "Zn", "Zn", "Zn", "Zn", "Zn", "Zn", "Zn", "Zn", "Zn", "Zn", "Zn", "Zn", "Zn"], "cartesian_positions_angstrom": [[-0.279, 2.207, -15.17], [2.112, 3.432, -14.958], [-2.581, 3.452, -14.828], [-0.2, 4.794, -14.841], [0.2, 1.468, -12.799], [-3.132, 1.821, -12.777], [2.932, 2.023, -12.763], [3.069, 1.786, -10.387], [0.0, 1.773, -10.399], [-3.073, 1.784, -10.384], [-0.002, 3.553, -9.78], [-1.538, 0.894, -9.756], [1.538, 0.892, -9.753], [-0.001, 3.552, -7.874], [-1.537, 0.891, -7.865], [-3.077, 3.553, -7.864], [-0.0, 5.327, -7.25], [1.538, 2.667, -7.25], [-1.537, 2.666, -7.247], [-1.538, 2.666, -5.349], [-0.0, -0.0, -5.35], [1.537, 2.667, -5.351], [1.538, 0.89, -4.725], [-1.539, 0.889, -4.725], [-0.0, 3.554, -4.723], [1.538, 0.888, -2.831], [-1.538, 0.888, -2.831], [0.0, 3.553, -2.831], [0.0, 1.776, -2.204], [1.538, 4.441, -2.204], [-1.538, 4.441, -2.204], [0.0, 1.776, -0.317], [1.538, 4.441, -0.317], [-1.538, 4.441, -0.317], [-1.538, 2.664, 0.307], [0.0, 0.0, 0.307], [1.538, 2.664, 0.307], [-1.538, 2.664, 2.2], [0.0, 0.0, 2.2], [1.538, 2.664, 2.2], [0.0, 1.776, 2.831], [1.538, 4.441, 2.831], [-1.538, 4.441, 2.831], [0.001, 1.774, 4.723], [1.539, 4.439, 4.723], [-1.537, 4.439, 4.723], [1.539, 0.886, 5.345], [-1.538, 0.886, 5.345], [0.001, 3.55, 5.345], [1.541, 0.885, 7.239], [0.002, 3.55, 7.239], [-1.537, 0.886, 7.239], [-4.613, 2.661, 7.854], [1.54, 2.662, 7.854], [-1.535, 2.662, 7.855], [0.004, 0.0, 9.764], [1.542, 2.662, 9.764], [-1.536, 2.663, 9.766], [-1.534, 0.887, 10.336], [-3.074, 3.552, 10.338], [0.004, 3.552, 10.345], [3.069, 3.547, 12.304], [0.02, 3.56, 12.313], [-3.079, 3.543, 12.308], [2.28, 2.224, 14.37], [-2.305, 2.2, 14.363], [-0.014, 0.854, 14.384], [-0.015, 3.528, 14.714], [1.569, 3.518, 16.766], [-0.761, 4.89, 16.775], [-0.777, 2.18, 16.786], [-3.075, 3.532, 16.653], [-2.323, 2.219, 18.998], [-0.001, 0.868, 19.141], [-0.016, 3.535, 19.018], [2.309, 2.172, 19.047]]}}, {"contact_face": "(10-10)", "contact_strains_percent": [1.4, -3.6], "area_angstrom2": 24.6, "formula": "C27Si27Zn23", "electron_barrier_eV": 2.55, "hole_barrier_eV": 0.36, "interface_energy_J_per_m2": 1.71, "rough_electron_barrier_at_the_opposite_face_eV": 1.05, "k_mesh": [6, 6, 1], "largest_force_eV_per_angstrom": 0.072, "relaxation_settled": true, "thickest_mixed_layer_angstrom": 0.0, "contact_atoms": 23, "contact_atoms_over_3.6_angstrom_from_the_semiconductors": 16, "structure_from_the_learned_potential": {"lattice_angstrom": [[4.615, 2.664, 0.0], [-4.615, 2.664, 0.0], [1.379, -0.322, 36.735]], "species": ["Zn", "Zn", "Zn", "Zn", "Zn", "Zn", "Zn", "Zn", "Si", "Si", "Si", "C", "C", "C", "Si", "Si", "Si", "C", "C", "C", "Si", "Si", "Si", "C", "C", "C", "Si", "Si", "Si", "C", "C", "C", "Si", "Si", "Si", "C", "C", "C", "Si", "Si", "Si", "C", "C", "C", "Si", "Si", "Si", "C", "C", "C", "Si", "Si", "Si", "C", "C", "C", "Si", "Si", "Si", "C", "C", "C", "Zn", "Zn", "Zn", "Zn", "Zn", "Zn", "Zn", "Zn", "Zn", "Zn", "Zn", "Zn", "Zn", "Zn", "Zn"], "cartesian_positions_angstrom": [[-0.163, 1.703, -15.469], [2.143, 3.088, -15.091], [-2.484, 3.122, -14.97], [-0.19, 4.416, -14.959], [1.352, 4.426, -12.841], [1.159, 1.808, -12.878], [-1.078, 3.132, -12.692], [3.585, 3.018, -12.715], [1.532, 4.444, -10.411], [-1.533, 4.426, -10.398], [-0.004, 1.785, -10.39], [3.074, 3.554, -9.774], [1.534, 0.892, -9.77], [0.004, 3.552, -9.752], [3.079, 3.553, -7.869], [-3.077, 3.558, -7.868], [0.001, 3.554, -7.86], [-1.54, 2.665, -7.255], [0.002, 5.331, -7.253], [1.541, 2.667, -7.253], [-1.538, 2.666, -5.35], [0.001, 0.003, -5.35], [1.541, 2.667, -5.35], [1.539, 0.891, -4.724], [-1.537, 0.89, -4.723], [0.0, 3.555, -4.725], [1.538, 0.888, -2.831], [-1.538, 0.888, -2.831], [0.0, 3.553, -2.831], [0.0, 1.776, -2.204], [1.538, 4.441, -2.204], [-1.538, 4.441, -2.204], [0.0, 1.776, -0.317], [1.538, 4.441, -0.317], [-1.538, 4.441, -0.317], [-1.538, 2.664, 0.307], [0.0, 0.0, 0.307], [1.538, 2.664, 0.307], [-1.538, 2.664, 2.2], [0.0, 0.0, 2.2], [1.538, 2.664, 2.2], [0.0, 1.776, 2.831], [1.538, 4.441, 2.831], [-1.538, 4.441, 2.831], [0.0, 1.773, 4.728], [1.538, 4.438, 4.728], [-1.539, 4.438, 4.727], [1.539, 0.885, 5.35], [-1.538, 0.885, 5.349], [-0.001, 3.55, 5.346], [-0.001, 3.549, 7.245], [1.538, 0.885, 7.253], [-1.54, 0.884, 7.252], [-0.001, 5.321, 7.86], [-1.534, 2.662, 7.862], [1.533, 2.663, 7.864], [-0.001, 5.321, 9.774], [-1.534, 2.662, 9.779], [1.533, 2.662, 9.782], [-3.077, 3.546, 10.334], [-1.54, 0.884, 10.339], [-0.002, 3.55, 10.392], [-3.067, 3.517, 12.292], [3.096, 3.499, 12.296], [-0.023, 3.602, 12.402], [2.351, 2.158, 14.337], [0.009, 0.808, 14.336], [-2.283, 2.146, 14.387], [0.059, 3.412, 14.882], [1.486, 0.947, 16.544], [3.759, 2.337, 16.682], [-0.841, 2.275, 17.091], [1.499, 3.632, 17.085], [2.631, 1.61, 18.975], [0.331, 0.29, 18.972], [0.304, 2.99, 19.433], [-1.982, 1.608, 19.518]]}, "structure_relaxed_in_r2scan": {"lattice_angstrom": [[4.615, 2.664, 0.0], [-4.615, 2.664, 0.0], [1.573, -0.399, 36.906]], "species": ["Zn", "Zn", "Zn", "Zn", "Zn", "Zn", "Zn", "Zn", "Si", "Si", "Si", "C", "C", "C", "Si", "Si", "Si", "C", "C", "C", "Si", "Si", "Si", "C", "C", "C", "Si", "Si", "Si", "C", "C", "C", "Si", "Si", "Si", "C", "C", "C", "Si", "Si", "Si", "C", "C", "C", "Si", "Si", "Si", "C", "C", "C", "Si", "Si", "Si", "C", "C", "C", "Si", "Si", "Si", "C", "C", "C", "Zn", "Zn", "Zn", "Zn", "Zn", "Zn", "Zn", "Zn", "Zn", "Zn", "Zn", "Zn", "Zn", "Zn", "Zn"], "cartesian_positions_angstrom": [[-0.138, 1.475, -15.653], [2.147, 2.787, -15.603], [-2.46, 2.85, -14.971], [-0.134, 4.107, -14.944], [1.027, 4.827, -12.731], [0.83, 2.236, -13.012], [-1.438, 3.741, -12.718], [3.264, 3.589, -13.347], [1.503, 4.465, -10.407], [-1.533, 4.403, -10.401], [0.024, 1.798, -10.388], [3.076, 3.556, -9.851], [1.533, 0.9, -9.739], [0.004, 3.549, -9.731], [3.079, 3.554, -7.9], [-3.077, 3.56, -7.857], [0.003, 3.551, -7.855], [-1.539, 2.659, -7.255], [-0.004, 5.334, -7.255], [1.546, 2.672, -7.249], [-1.539, 2.66, -5.352], [-0.002, 0.003, -5.352], [1.544, 2.668, -5.35], [1.539, 0.89, -4.728], [-1.537, 0.889, -4.721], [-0.001, 3.554, -4.729], [1.538, 0.888, -2.831], [-1.538, 0.888, -2.831], [0.0, 3.553, -2.831], [0.0, 1.776, -2.204], [1.538, 4.441, -2.204], [-1.538, 4.441, -2.204], [0.0, 1.776, -0.317], [1.538, 4.441, -0.317], [-1.538, 4.441, -0.317], [-1.538, 2.664, 0.307], [0.0, 0.0, 0.307], [1.538, 2.664, 0.307], [-1.538, 2.664, 2.2], [0.0, 0.0, 2.2], [1.538, 2.664, 2.2], [0.0, 1.776, 2.831], [1.538, 4.441, 2.831], [-1.538, 4.441, 2.831], [-0.001, 1.777, 4.725], [1.536, 4.444, 4.725], [-1.54, 4.444, 4.725], [1.537, 0.892, 5.35], [-1.542, 0.892, 5.344], [-0.002, 3.554, 5.342], [-0.003, 3.555, 7.237], [1.536, 0.894, 7.251], [-1.542, 0.894, 7.24], [-0.01, 5.328, 7.853], [-1.535, 2.668, 7.859], [1.534, 2.678, 7.86], [-0.004, 5.334, 9.758], [-1.534, 2.667, 9.772], [1.537, 2.677, 9.774], [-3.077, 3.557, 10.292], [-1.54, 0.899, 10.364], [-0.0, 3.559, 10.38], [-3.096, 3.577, 12.224], [3.172, 3.393, 12.342], [-0.123, 3.734, 12.371], [2.655, 1.661, 14.241], [0.307, 0.29, 14.247], [-1.978, 1.642, 14.864], [0.314, 2.998, 14.898], [1.43, 1.057, 16.531], [3.74, 2.384, 16.556], [-0.878, 2.382, 17.276], [1.438, 3.722, 17.261], [2.598, 1.709, 18.904], [0.269, 0.395, 18.932], [0.295, 3.039, 19.601], [-2.049, 1.745, 19.621]]}}], "notes_on_the_results": {"notes": ["at hole barriers under 0.48 eV the Fermi level is inside r²SCAN's own valence band, whose holes may hold the barrier up", "the learned potential has this contact's own cell up to 12% from r²SCAN's, so its choice of cells, and the strain energy that the interface energy rests on, are less sure"]}, "run_times": ["structure search with the learned potential PET-MAD, 3 runs (76 to 174 atoms): 385 to 821 s each on 16 vCPUs (AMD EPYC).", "r²SCAN relaxation in our DFT code, 3 runs (76 to 174 atoms): 157 to 474 s each on 16 vCPUs (Intel Xeon).", "r²SCAN single point in our DFT code (174 atoms): 825 s on 16 vCPUs (Intel Xeon).", "r²SCAN single point in our DFT code, 2 runs (76 to 77 atoms): 48 to 79 s each on 16 vCPUs (AMD EPYC, Intel Xeon)."]}